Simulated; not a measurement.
{"formula": "PuSBr", "space_group": "Pmmn", "property": "Bader charges", "method": {"name": "r²SCAN+rVV10, with Bader's analysis of the density", "program": "our DFT code", "known_error": "In our tests on over 100 crystals, our DFT code's and VASP's mean charges of an element differed by 0.01 e in the median, and by about 0.3 e at most, in perchlorates, where our DFT code's match a calculation with all the electrons."}, "notes": ["A Bader charge is not an oxidation state: in a salt it's usually smaller, and in an alloy it also counts how the atoms share the space.", "Our own script averages the atoms' charges, and gives any maximum of the density on a bond between two like atoms of a non-metal or metalloid to those atoms.", "The values leave out spin–orbit coupling.", "The remaining notes are on the crystal's structure and ground state.", "A partly filled 5f shell has several states in r²SCAN, and a calculation can end in one that is up to 0.1 eV per atom above the lowest, with another gap and another ranking of the magnetic orders.", "r²SCAN puts the filled 5f levels of plutonium too high and the empty ones too low, so the real gap may be much wider than r²SCAN's.", "r²SCAN+rVV10 can choose the wrong magnetic order, or give one to a crystal that really has none."], "caution": "The crystal's structure or ground state is in some doubt; see the notes after the results.", "structure": {"origin_choice": 2, "cell": {"a": 4.287, "b": 5.427, "c": 7.749}, "sites": [["Pu", "2a", 0.25, 0.25, 0.1586], ["S", "2b", 0.25, 0.75, 0.0738], ["Br", "2b", 0.25, 0.75, 0.591]], "relaxed_in": "r²SCAN+rVV10", "starting_structure": "a calculated one, made by putting other elements into a structure from the Materials Project or the Crystallography Open Database and relaxing it with the learned potential PET-OMat"}, "values": {"mean_charges_e": {"Pu": 1.88, "S": -1.22, "Br": -0.66}, "mean_basin_volumes_Å3": {"Pu": 21.2, "S": 30.7, "Br": 37.8}}, "ground_state": {"method": "r²SCAN+rVV10", "program": "our DFT code", "energy_above_hull_meV_per_atom": 51, "magnetic_order": "antiferromagnetic"}, "notes_on_the_results": {"notes": ["The remaining notes are on the crystal's structure and ground state.", "The crystal's relaxation moved far from the starting structure.", "The ground state's moments on plutonium are the spins alone, without the orbital moments that spin–orbit coupling brings. The real moments on plutonium, and their order, may be quite different, or they may vanish.", "Against the structure on which the magnetic orders were first compared, the lowest one's relaxation strains the crystal by up to 1.2% and shifts atoms by up to 0.05 Å."]}, "run_times": {"this_property": ["Our DFT code, r²SCAN+rVV10 single point with Bader charges (12 atoms, 112 k-points, spin-polarised): 43 s on 16 vCPUs (Intel Xeon)."]}}